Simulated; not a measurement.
{"formula": "NpZr2F11", "space_group": "Ibam", "property": "Mössbauer parameters", "of": {"nucleus": "237Np"}, "method": {"name": "r²SCAN", "program": "dft", "known_error": "In our tests its isomer shifts missed 6 measured ones by 6 mm/s on average, of a range of 92."}, "notes": ["The parameters are for atoms at rest. They are calculated with harder PAW data than usual. Velocities are for the γ ray of 59.54 keV. They are calculated without the U, on the structure and in the magnetic order that r²SCAN+U gave. The coupling is eQVzz, for the ground level's tabulated quadrupole moment Q of +3886 mb (Stone, IAEA, INDC(NDS)-0833, 2021).", "The isomer shift is against NpAl₂, from the density at the nucleus by a straight line that is fitted to the measured shifts of 6 sites. So few sites, of which only one is in a metal, make the known error itself unsure. The one of Np(VI) was missed by 16 mm/s when it was left out of the fit. We haven't compared this nucleus's calculated couplings with measured ones.", "Spin–orbit coupling is left out, which can move the gradients at and beside Np. In our tests it moved some heavy elements' by next to nothing, and Bi's in Bi₂Se₃ by over half.", "The gradients are those of the magnetic state, whose order, uneven filling of the orbitals or slight distortion can give a site a gradient or an asymmetry that the structure's symmetry forbids.", "The line was fitted to shifts from −57 to +35 mm/s, so one outside that range may be further off.", "The remaining notes are on the crystal's structure and ground state.", "The ground state's moments on neptunium are the spins alone, without the orbital moments that spin–orbit coupling brings. The real moments on neptunium, and their order, may be quite different, or they may vanish.", "With spin–orbit coupling a gap in r²SCAN+U is usually too narrow, so it needn't be nearer the real one than the gap without.", "r²SCAN+U can choose the wrong magnetic order, or give one to a crystal that really has none."], "caution": "The crystal's structure or ground state is in some doubt; see the notes after the results.", "structure": {"cell": {"a": 7.811, "b": 10.13, "c": 11.032}, "sites": [["Np", "4a", 0, 0, 0.25], ["Zr", "8j", 0.1322, 0.3195, 0], ["F", "4d", 0.5, 0, 0], ["F", "8j", 0.1301, 0.7198, 0], ["F", "16k", 0.1031, 0.186, 0.1362], ["F", "16k", 0.2369, 0.0771, 0.3712]], "relaxed_in": "r²SCAN+U (U = 1 eV on Np)", "starting_structure": "a calculated one from the Alexandria database"}, "values": {"sites": {"Np": {"isomer_shift_mm_per_s": 38, "quadrupole_coupling_mm_per_s": null}}}, "ground_state": {"method": "r²SCAN+U", "program": "dft", "energy_above_hull_meV_per_atom": 20, "magnetic_order": "ferromagnetic", "kind_of_order_is_decided_in_this_method": false}, "notes_on_the_results": {"notes": ["At Np the calculation gives a quadrupole coupling eQVzz of +48.92 mm/s, from Vzz = +25.0 along c and η = 0.24, with Vzz in 10²¹ V/m².", "No quadrupole coupling is given as a value, since the f shell may be partly filled, and this calculation can't be relied on for which of its orbitals are filled.", "No hyperfine field is given, since at Np it usually comes mostly from the 5f electrons' orbital moment, which needs spin–orbit coupling.", "The remaining notes are on the crystal's structure and ground state.", "The magnetic order is undecided, since the lowest states are too close to rank with confidence.", "An order of the f orbitals shifts atoms by up to 0.02 Å, which is averaged out in the structure that is given.", "The electrons with a U may settle in several states, and this is the lowest that a search found in this cell."]}, "run_times": {"this_property": ["r²SCAN single point (28 atoms, 3×3×3 k-mesh, spin-polarised): 2.4 min on 4 vCPUs (Intel Xeon).", "r²SCAN single point (28 atoms, 96 k-points, spin-polarised): 1.9 min on 16 vCPUs (Intel Xeon).", "r²SCAN single point with electric field gradients (28 atoms, 96 k-points, spin-polarised, 800 eV cutoff): 2.9 min on 16 vCPUs (Intel Xeon).", "Together these used 88 vCPU-minutes."]}}